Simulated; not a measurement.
{"formula": "Cu2MgSnSe4", "space_group": "I-42m", "property": "Mössbauer parameters", "of": {"nucleus": "119Sn"}, "method": {"name": "r²SCAN", "program": "dft", "known_error": "In our tests its isomer shifts missed 27 measured ones by 0.12 mm/s on average, and its splittings were typically a quarter off, and too large for tin(II)."}, "notes": ["The parameters are for atoms at rest. Velocities are for the γ ray of 23.87 keV. The splitting has the sign of eQVzz, for the excited level's tabulated quadrupole moment Q of −132 mb (Stone, IAEA, INDC(NDS)-0833, 2021).", "The isomer shift is against CaSnO₃ or SnO₂, from the density at the nucleus by a straight line that is fitted to the measured shifts of 27 sites. How well it ranks similar crystals hasn't been tested.", "Spin–orbit coupling is left out, which can move the gradients at and beside Sn. In our tests it moved some heavy elements' by next to nothing, and Bi's in Bi₂Se₃ by over half.", "The remaining notes are on the crystal's structure and ground state.", "The ground state's two gaps alone don't show whether spin–orbit coupling has inverted the bands.", "r²SCAN puts Cu's and Ag's filled d levels too high, so such a compound's gap is typically 0.6 to 1.1 eV too narrow, and can close."], "structure": {"cell": {"a": 5.799, "c": 11.425}, "sites": [["Cu", "4d", 0, 0.5, 0.25], ["Mg", "2a", 0, 0, 0], ["Sn", "2b", 0, 0, 0.5], ["Se", "8i", 0.2505, 0.2505, 0.1373]], "relaxed_in": "r²SCAN", "starting_structure": "a calculated one from the Open Quantum Materials Database"}, "values": {"sites": {"Sn": {"isomer_shift_mm_per_s": 1.87, "quadrupole_splitting_mm_per_s": -0.02, "Vzz_1e21_V_per_m2": 0.192, "asymmetry": 0, "Vzz_axis": "along c"}}}, "ground_state": {"method": "r²SCAN", "program": "dft", "energy_above_hull_meV_per_atom": 20, "magnetic_order": "none"}, "notes_on_the_results": {"notes": ["By Löwdin's projections, Sn's valence shell holds 1.34 s and 2.03 p electrons, of which the p orbital along the axis of Vzz holds 0.65 electrons, and the two across it 0.69 each on average. These counts move charge from anions to cations, so they compare only between sites with like neighbours, and to about 0.03 electron. In our tests an imbalance of under 0.2 electron followed the gradient poorly. In a few test crystals an s electron was worth about +3.6 mm/s of shift, and a p electron −0.4."]}, "run_times": {"this_property": ["r²SCAN single point with electric field gradients (8 atoms, 200 k-points): 11 s on 4 vCPUs (AMD EPYC).", "r²SCAN single point (8 atoms, 200 k-points): 9 s on 4 vCPUs (AMD EPYC).", "Together these used 80 vCPU-seconds."]}}